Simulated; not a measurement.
{"film": "amorphous InGaZnO₄ (cooled at 270 K/ps)", "defect": "an oxygen vacancy", "method": "Plane-wave PAW DFT in VASP 6.6.1, with the potentials In_d, Ga_d_GW, Zn, O and H, at 450 eV, in a periodic amorphous cell of about 72 metal atoms, made self-consistent at the one k-point (¼, ¼, ¼). Each run begins with a rough one in PBEsol, which in a charged cell gives a BRMIX warning, as it starts from neutral atoms. Every run is a single point at a structure that r²SCAN relaxed in our DFT code, in a cell that a learned potential had quenched. A defect's structure is a minimum from a search about one site. It needn't be the lowest there, nor its charge the stable one. The cell has one defect for about 100 O, and a uniform background cancels any charge. Its O are matched to the perfect film's by the least movement, which also names any vacant site, and a distance from the defect is from the nearest of that site and its H. r²SCAN and LAK are meta-GGAs, and HSE06 is a screened hybrid. A quadrupole coupling, as NMR sees it, is C_Q = eQV_zz/h, where V_zz is the largest principal value in size of the electric field gradient at the nucleus, with the atoms at rest and no spin. η is that tensor's asymmetry, from 0 to 1, and near 1 the sign of C_Q means little. Q is 2.85783 for ²H, −25.58 for ¹⁷O, 772 for ¹¹⁵In, 107 for ⁷¹Ga and 122 for ⁶⁷Zn, in mb (Pyykkö, Mol. Phys. 116, 1328, 2018), the last good to 8%. The cores are frozen, so their polarisation is left out. The atoms described are any H, any hydroxyl's O, the nearest metal to any H on metal and, where electrons are trapped, the nearby metal or pair of metals whose spheres gain most s electrons in r²SCAN. Beside an H, those must also match the metals that hold the electrons in our DFT code. If that leaves no O or no metal, the most changed one is added, which is that within 4 Å whose 1s level the defect moves most, up or down. In, Ga and Zn count as bonded to O within 2.65, 2.35 and 2.5 Å, and to H within 2.45, 2.2 and 2.25, and H to O within 1.3.", "film's_making": "The film is modelled by 8 cubic, periodic and stoichiometric cells of 168 atoms, with no surface and no hydrogen of their own. A learned potential cooled each from a melt, at 270 K/ps from 1,900 to 700 K, at no pressure. r²SCAN relaxed the cells to zero pressure, though a cube keeps a shear stress of about 1 GPa, and aged them: it put a vacancy (neutral, and +2) or a proton at each O, or a hydride beside each metal atom, relaxed, undid that and relaxed again, and kept any form that was over 0.04 eV lower with no O–O or metal–metal bond. A wider search can still find lower ones. A sputtered or ALD film isn't made so, and its structure may differ.", "known_errors": "Against PySCF's r²SCAN with all electrons in 11 small molecules, the gradients at In, Ga and Zn were on average 10 to 12% too small with the usual potentials, and 2 to 4% with semicore ones, which free the next s and p shells. With either they were about 4% too small at O, and 3% too large at H. In four cells of amorphous InGaZnO₄, semicore potentials raised In's by 10%, Ga's by 9% and Zn's by 4%. No value here is corrected for that. In five defects' cells with the usual potentials, a cutoff of 600 eV or four k-points moved an element's in r²SCAN by under 1% on average. No larger cell was tried, and no second code has repeated a film.", "lab_check": "Against seven measured couplings of Zn, Ga and O in crystalline oxides and hydroxides, r²SCAN's median miss was 20%, which misses our bar of 15%, LAK's 20% and HSE06's 18%. r²SCAN's were 20 to 26% too small at three Ga, 43% at the one Zn, and up to 17% too large at three O. With semicore potentials, which we tried afterwards, its median miss was 18%. We found none at In or H, or in a film.", "series": "Quadrupole couplings: oxygen vacancies in amorphous InGaZnO₄ (cooled at 270 K/ps)", "cell": {"name": "cell 8, site 125", "atoms_with_no_defect": "In24 Ga24 Zn24 O96", "side_Å": 12.96, "film's_density_g/cm³": 5.75}, "charge": "+2", "metals_about_the_vacant_site_in_the_perfect_film": "Ga2Zn", "atoms_within_4_Å_of_the_defect_or_described_below,_by_their_numbers_in_this_cell,_xyz_in_Å": "the vacant site: 0.00 0.00 0.00; Ga 45: 1.77 -0.95 0.49; O 84: 0.98 -2.00 -0.80; O 159: 2.25 0.75 -0.03; Ga 35: 1.34 2.14 -0.85; Zn 67: -2.47 -0.39 -1.02; O 164: 1.06 -1.30 2.15; O 155: -1.58 0.78 -2.23; O 110: -0.22 3.05 -0.66; Ga 37: -0.40 -2.90 -1.65; O 103: 1.02 1.94 -2.66; O 73: -1.91 -1.93 -2.15; O 165: -3.23 -1.28 0.49; O 127: -3.12 1.60 1.10; O 106: -2.16 -0.37 3.07; O 163: 3.33 -1.94 0.62; Zn 54: 2.34 -2.14 -2.31; In 16: -1.07 -0.76 -3.71; In 6: -1.01 2.84 -2.59; O 141: 0.79 3.32 2.07", "nuclei": [{"nucleus": "¹⁷O of atom 159", "is": "the most changed O within 4 Å", "neighbours_(and_how_many_O_each_metal_has)": "Ga at 1.85 Å (4 O), Ga at 1.85 Å (4 O), In at 2.26 Å (5 O)", "from_the_defect_Å": 2.37, "in_the_perfect_film": "Ga at 1.85 Å (4 O), Ga at 2.01 Å (5 O), In at 2.08 Å (5 O)", "moved_from_there_Å": 0.2, "in_the_perfect_film_in_r²SCAN": {"C_Q_MHz": 5.51, "η": 0.23}, "C_Q_MHz": {"r²SCAN": 5.72, "LAK": 5.29, "HSE06": 5.98}, "η": {"r²SCAN": 0.42, "LAK": 0.4, "HSE06": 0.43}}, {"nucleus": "⁶⁷Zn of atom 67", "is": "the most changed metal within 4 Å", "neighbours": "O at 1.90, 1.91, 1.99 and 2.22 Å; nearest metal Zn at 2.68 Å", "from_the_defect_Å": 2.7, "in_the_perfect_film": "O at 1.89, 1.93, 1.95 and 2.03 Å; nearest metal In at 3.04 Å", "moved_from_there_Å": 0.82, "in_the_perfect_film_in_r²SCAN": {"C_Q_MHz": 19.1, "η": 0.35}, "C_Q_MHz": {"r²SCAN": 37.9, "LAK": 38.5, "HSE06": 38.6}, "η": {"r²SCAN": 0.83, "LAK": 0.81, "HSE06": 0.88}}], "other_atoms_within_4_Å": {"columns": "the atom (and its neighbours), its distance from the defect in Å, C_Q in MHz in the perfect film in r²SCAN, the same here in r²SCAN, LAK and HSE06, and η here in r²SCAN", "rows": ["Ga 45 (4 O, was 5 O) 2.07 13.6 10.4 10.4 10.8 0.81", "O 84 (Ga2Zn, was Ga2Zn2) 2.37 -3.29 -5.00 4.69 -5.24 1.00", "Ga 35 (4 O) 2.67 -19.2 -23.1 -23.1 -24.2 0.88", "O 164 (GaZn2) 2.73 3.32 3.42 3.23 3.49 0.55", "O 155 (In2Zn2) 2.84 -1.53 2.45 2.33 2.52 0.58", "O 110 (InGaZn) 3.13 5.21 4.58 4.21 4.78 0.47", "Ga 37 (5 O) 3.36 20.1 10.1 10.3 10.7 0.75", "O 103 (InGa2) 3.45 -3.80 -5.04 -4.75 -5.18 0.77", "O 73 (InGaZn) 3.46 2.38 -2.42 -2.37 2.52 0.98", "O 165 (Ga2Zn2) 3.51 -2.09 1.81 1.57 1.95 0.83", "O 127 (Ga2Zn) 3.68 4.35 4.42 4.08 4.59 0.87", "O 106 (InGa2) 3.77 5.62 5.62 5.14 5.87 0.64", "O 163 (Ga2Zn) 3.91 5.07 5.26 4.95 5.43 0.07", "Zn 54 (4 O) 3.92 -25.7 -26.3 -26.6 -27.8 0.10", "In 16 (6 O) 3.94 -219 244 241 256 0.62", "In 6 (6 O, was 5 O) 3.98 -230 -230 -230 -243 0.54", "O 141 (In2Zn) 3.99 3.88 4.32 -4.02 4.49 0.91"]}, "run_times": ["r²SCAN ground state, with core levels and field gradients, in VASP, 2 runs (167 to 168 atoms): 486 to 765 s each on 16 vCPUs (Intel Xeon).", "LAK ground state, with core levels and field gradients, in VASP (167 atoms): 1,063 s on 16 vCPUs (AMD EPYC).", "HSE06 ground state, with core levels and field gradients, in VASP (167 atoms): 4,358 s on 16 vCPUs (AMD EPYC)."]}